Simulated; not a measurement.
{"formula": "Hf6ON", "space_group": "R-3", "property": "plasma frequency and Fermi velocity", "method": {"name": "r²SCAN", "program": "The DFT code and BoltzTraP2 26.3.1", "known_error": "In our tests on 28 metals, its plasma frequencies missed the measured ones by 13% in the median and were mostly too high, most of all in the magnets Fe and FeSn, at 1.7 and 2.6 times the measured."}, "notes": ["BoltzTraP2 interpolated the bands from 294 irreducible k-points. The sums over the Fermi surface are at 300 K, without spin–orbit coupling. The plasma frequency is Drude's, unscreened. All electrons are taken to have one mean free path λ, which isn't calculated. Correlations that make electrons heavier are left out."], "values": {"plasma_frequency_eV": 2.61, "rms_fermi_velocity_1e5_m_per_s": 3.58, "resistivity_times_mean_free_path_1e-16_ohm_m2": 26.5, "lowest_plasma_frequency_eV": 2.27, "highest_plasma_frequency_eV": 3.18, "resistivity_times_mean_free_path_along_best_axis_1e-16_ohm_m2": 19.1, "resistivity_times_mean_free_path_along_worst_axis_1e-16_ohm_m2": 32.8}, "structure": {"cell": {"a": 5.56, "c": 15.46}, "sites": [["Hf", "18f", 0.0039, 0.344, 0.2496], ["O", "3a", 0, 0, 0], ["N", "3b", 0, 0, 0.5]], "relaxed_in": "r²SCAN", "starting_structure": "a calculated one from the Open Quantum Materials Database"}, "ground_state": {"method": "r²SCAN", "program": "dft", "energy_above_hull_meV_per_atom": 4, "magnetic_order": "none"}, "notes_on_the_results": {"notes": ["The plasma frequency is 2.27 eV in the ab plane and 3.18 along c, with a root mean square of 2.61.", "The resistivity times λ is 32.8 × 10⁻¹⁶ Ω m² in the ab plane and 19.1 along c, with a harmonic mean of 26.5."]}, "run_times": {"this_property": ["r²SCAN single point with band energies (8 atoms, 7×7×7 k-mesh, bands at 112 k-points): 21 s on 4 vCPUs (AMD EPYC).", "r²SCAN single point with band energies, 2 runs (8 atoms, 7×7×7 k-mesh): 12 s (bands at 320 k-points) and 13 s (bands at 294 k-points) on 16 vCPUs (AMD EPYC).", "BoltzTraP2, band interpolation and Boltzmann transport, 2 runs (8 atoms, 7 bands): 3 s (112 irreducible k-points) and 3 s (294 irreducible k-points) on 4 vCPUs (AMD EPYC).", "Together these used 8.5 vCPU-minutes."]}}